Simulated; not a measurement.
{"formula": "BaSr3F8", "space_group": "Pm-3m", "property": "point defect", "of": {"defect": "Sr on Ba's site"}, "method": {"name": "r²SCAN supercell at one k-point, searched from several starting structures in PBEsol, corrected for its size, and set against HSE06's band edges", "program": "VASP 6.6.1, with our DFT code for the band edges and the permittivity, and pydefect 0.10.1 for the correction", "known_error": "This sort of defect wasn't checked systematically, but donors' levels deeper than 0.1 eV were 0.4 eV from measured ones on average, and anion vacancies' 0.6 eV, and localised holes were up to 0.8 eV too deep; formation energies were 0.5 eV off for Schottky and Frenkel pairs, nearly all in halides, and a like calculation of neutral oxygen vacancies was 0.8 eV off."}, "notes": ["An electron that might trap itself beside it wasn't sought. Only the nearest neighbours are listed, so longer bonds may be left out. HSE06 often makes so wide a gap too narrow, by a few tenths of an eV or, in the widest, by over 2 eV, so levels may lie further from one edge or both than is given, and one just inside the true gap may be missed. The edges' error also passes into the formation energies of charged states, and of those with a shallow or localised carrier.", "The remaining notes are on the crystal's structure and ground state.", "The gap of a halide in r²SCAN is typically 25 to 35% too narrow, by our tests."], "caution": "Some of these results are doubtful; see the notes after them.", "structure": {"cell": {"a": 5.894}, "sites": [["Ba", "1a", 0, 0, 0], ["Sr", "3c", 0, 0.5, 0.5], ["F", "8g", 0.2574, 0.2574, 0.2574]], "relaxed_in": "r²SCAN", "starting_structure": "a calculated one from the Alexandria database"}, "values": {"host_band_gap_eV": 8.62, "stable_charges": [1, 0], "transition_levels": [{"charges": "+1/0", "above_valence_band_eV": 1.77, "below_conduction_band_eV": 6.86, "kind": "hole localised at the defect"}], "formation_energy_with_fermi_level_at_valence_band_top_eV": {"+1": -2.08, "0": -0.31}, "formation_energy_with_fermi_level_in_mid_gap_eV": -0.31, "growth_for_these_energies": {"favours_the_defect": "most", "chemical_potentials_from_elements_at_0_K_eV": {"Sr": -0.17, "Ba": 0.0}, "in_equilibrium_with": ["the phases into which the crystal would decompose, in its place", "solid BaF₂ from the Materials Project", "solid SrF₂ from the Materials Project"]}, "unpaired_electrons": {"+1": 1, "0": 0}, "capture_of_a_carrier": {"charge_before": 1, "captures": "electron", "zero_phonon_line_eV": 6.86, "relaxation_energy_eV": 2.86, "mean_phonon_energy_meV": 47, "huang_rhys_factor": 60.8, "classical_barrier_to_nonradiative_capture_eV": 1.4, "emission_peak_if_radiative_eV": 4.0, "emission_width_at_300_K_eV": 1.02}}, "ground_state": {"method": "r²SCAN", "program": "our DFT code", "energy_above_hull_meV_per_atom": 14, "magnetic_order": "none"}, "notes_on_the_results": {"notes": ["Its formation energy is below zero at every Fermi level, so either the crystal takes up this defect in bulk, or a competing phase that would limit it isn't listed.", "Charges from +2 to −2 were calculated, in a supercell of 48 atoms whose images lie 10.2 Å apart. There, at one mean-value k-point, away from Γ, VASP relaxed 14 defect structures with PBEsol, and then, with r²SCAN, the best at each charge that the defect held. A relaxation stops, often at its first step in the second functional, once it is predicted to gain under 4 meV more in the first or 8 meV in the second, and that gain is counted. One that runs out of steps may have up to 50 meV left. The size correction (after Kumagai and Oba) uses a static permittivity of 7.0.", "Aligned by the mean electrostatic potential, HSE06's valence-band top lies 1.02 eV below r²SCAN's, and its conduction-band bottom 0.39 eV above r²SCAN's, whose gap is 7.22 eV with the supercell's settings. Unless it is said below, a deep level stays put while those edges move, so its depth changes by that edge's shift.", "At the level (+1/0) the hole is localised on a pair of F that were 2.92 Å apart. Its energy is taken from the orbital that it empties, in the distorted cell with that orbital filled, since r²SCAN would spread it out, and moves with the valence-band top from r²SCAN to HSE06.", "At a charge of 0, it has 8 F at 2.53 Å, where Ba had 8 F at 2.63 Å. At a charge of +1 the defect has the localised hole. It is shared by two F, which close from 2.92 to 2.01 Å and hold 49% of its orbital each.", "These energies put the crystal 14 meV per atom above its competing phases of other formulas, which is within the functional's error, so it is taken as level with them, which narrows the chemical potentials' range or fixes them.", "At a charge of +1 the defect can capture an electron from the conduction-band bottom, which frees 6.86 eV. The atoms then move, by 5.0 amu^½ Å in mass-weighted distance, and give 2.86 eV to phonons, so the emission peaks at 4.00 eV. Of that relaxation, 0.65 eV is the correction for the cell's size, mostly for the ions' polarisation beyond it. The motion and its forces are only those within the cell. By the forces that set off that motion, the phonons' mean energy is 47 meV, and so the Huang–Rhys factor is 61. That makes the band 0.86 eV wide at half its height in the cold, and 1.02 eV at 300 K. The two states' parabolas cross 1.4 eV up, which is the classical barrier to capture without light. Any error in HSE06's gap passes into these energies. Stiff modes rule the phonons' mean energy, so the Huang–Rhys factor is a lower bound. In our tests in GaN, this method's emission peaks were 0.15 to 0.9 eV too low.", "By this method a hole also traps itself in the perfect crystal, by 1.59 eV, so no more than the rest of its depth binds it to the defect.", "F₂ is taken as no richer than at 1000 K and 1 bar, and all else is at 0 K. With the Fermi level less than 2.08 eV above the valence-band top its energy is below zero, so it would form until it had pushed the Fermi level back."]}, "run_times": {"this_property": ["Our DFT code, r²SCAN single point (12 atoms, 54 k-points): 6 s on 4 vCPUs (AMD EPYC).", "Our DFT code, HSE06 single point (12 atoms, 32 k-points): 12 s on 16 vCPUs (AMD EPYC).", "Our DFT code, r²SCAN single point with band energies (12 atoms, 5×5×5 k-mesh, bands at 4 k-points): 7 s on 4 vCPUs (AMD EPYC).", "Our DFT code, r²SCAN DFPT Γ-point phonons, permittivity and Born charges with their ground state (12 atoms, 54 k-points, further k-points of its own for the field's response): 15 s on 16 vCPUs (AMD EPYC).", "pydefect, finite-size charge corrections, 15 runs: 2 to 3 s each on 4 vCPUs (AMD EPYC), summing to 40 s.", "Its runs, timed or not, include those on the perfect crystal, and any on an element, but not those behind its hull of competing phases."]}}